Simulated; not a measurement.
{"formula": "FrCaH3", "space_group": "Pm-3m", "property": "lattice thermal conductivity", "of": {"temperature_K": 300}, "method": {"name": "the phonons' Boltzmann equation with three-phonon, four-phonon and isotope scattering, and wave-like tunnelling between branches, on forces from r²SCAN", "program": "The DFT code, phono3py 4.13 and FourPhonon 1.3, with our own scripts for the force constants"}, "notes": ["The crystal is taken as perfectly ordered, and any mixing of its elements on one kind of site, as in a solid solution, would usually lower the conductivity, and greatly if their masses differ widely.", "The conductivity is a mean over directions, for the perfect lattice as it is at 0 K, whether or not that survives to this temperature.", "The force constants were fitted to the forces in 74 randomly displaced supercells, with Born charges found by perturbation theory with r²SCAN.", "The strongest bonds set the cubic forces' share, which says little of a loosely held atom.", "The carriers' medians are weighted by the heat that each mode carries, and that of the free path needn't be the product of the other two. These medians follow whichever modes still carry the heat, so more scattering can raise them.", "Branches are counted from the lowest at each wavevector.", "The phonons' mesh has 2,197 wavevectors, and a listed mode's share of the heat is that of all its equivalent wavevectors together. The modes nearest Γ also stand for the longer waves that the mesh misses, so their shares, and those of the lowest frequencies, depend on the mesh.", "Tunnelling between branches is in the conductivity, and is left out of the shares of the heat and of the medians.", "Hydrogen's zero-point motion is large, and its effect on the force constants is left out. In our test, r²SCAN gave LiH 1.5 times its measured conductivity, and NaH 3 times a pressed pellet's.", "Fr is taken as one isotope, and the defects that radioactive decay leaves in a real crystal, which lower its conductivity, are left out.", "Wavevectors q are in the reciprocal axes of the conventional cell.", "The vibrations are calculated without spin–orbit coupling, which can shift them with such heavy atoms.", "The remaining notes are on the crystal's structure and ground state.", "Rough estimates, from structures that learned potentials relaxed, put some other structures of this formula higher, and DFT didn't calculate them.", "Nearly all the compounds of Fr from which the hull is built are copies of like elements' compounds, so a missing competing phase is likelier than usual.", "The gap in r²SCAN is typically 20 to 30% too narrow, by our tests.", "With spin–orbit coupling a gap in r²SCAN is usually too narrow, so it needn't be nearer the real one than the gap without."], "caution": "Some of these results are doubtful; see the notes after them.", "structure": {"cell": {"a": 4.645}, "sites": [["Fr", "1a", 0, 0, 0], ["Ca", "1b", 0.5, 0.5, 0.5], ["H", "3c", 0, 0.5, 0.5]], "relaxed_in": "r²SCAN", "starting_structure": "a guess, made by putting other elements into another crystal's structure, with its cell estimated from like compounds, by learned potentials and a fit to DFT's volumes"}, "values": {"conductivity_W_per_m_K": 5.3, "isotopically_pure_conductivity_W_per_m_K": 5.6, "conductivity_in_100_nm_grains_W_per_m_K": 3.6, "frequency_below_which_heat_is_carried_in_100_nm_grains_cm-1": {"50%": 134, "90%": 169}, "percent_of_heat_by_the_lowest_three_branches_in_100_nm_grains": 39, "lattice_thermal_diffusivity_mm2_per_s": 4.0, "isochoric_heat_capacity_MJ_per_m3_K": 1.34, "heat_carriers": {"median_free_path_nm": 18, "median_speed_km_per_s": 2.1, "median_lifetime_ps": 21, "percent_of_heat_capacity_that_carries_half_the_heat": 5.2}, "frequency_below_which_heat_is_carried_cm-1": {"50%": 46, "90%": 163}, "percent_of_heat_by_frequency_cm-1": {"0 to 20": 15, "20 to 40": 30, "40 to 60": 10, "60 to 80": 0, "80 to 100": 0, "100 to 120": 1, "120 to 140": 12, "140 to 160": 20, "160 to 180": 8, "over 180": 4}, "percent_of_heat_by_branch": {"1": 12, "2": 21, "3": 22, "4": 16, "5": 17, "6": 10, "7 to 15": 3}, "modes_that_carry_the_most_heat": [{"branch": 3, "at": "q = (1/13, 1/13, 0)", "equivalent_wavevectors": 12, "frequency_cm-1": 25, "speed_km_per_s": 2.9, "lifetime_ps": 110, "percent_of_heat": 6.4}, {"branch": 3, "at": "q = (1/13, 0, 0)", "equivalent_wavevectors": 6, "frequency_cm-1": 18, "speed_km_per_s": 3.0, "lifetime_ps": 110, "percent_of_heat": 4.2}, {"branch": 2, "at": "q = (1/13, 1/13, 0)", "equivalent_wavevectors": 12, "frequency_cm-1": 17, "speed_km_per_s": 2.0, "lifetime_ps": 120, "percent_of_heat": 3.3}, {"branch": 3, "at": "q = (2/13, 1/13, 0)", "equivalent_wavevectors": 24, "frequency_cm-1": 37, "speed_km_per_s": 2.2, "lifetime_ps": 49, "percent_of_heat": 2.7}, {"branch": 2, "at": "q = (2/13, 1/13, 0)", "equivalent_wavevectors": 24, "frequency_cm-1": 25, "speed_km_per_s": 1.8, "lifetime_ps": 66, "percent_of_heat": 2.3}, {"branch": 3, "at": "q = (1/13, 1/13, 1/13)", "equivalent_wavevectors": 8, "frequency_cm-1": 31, "speed_km_per_s": 2.7, "lifetime_ps": 68, "percent_of_heat": 2.1}, {"branch": 1, "at": "q = (1/13, 0, 0)", "equivalent_wavevectors": 6, "frequency_cm-1": 12, "speed_km_per_s": 2.1, "lifetime_ps": 110, "percent_of_heat": 2.0}, {"branch": 2, "at": "q = (1/13, 0, 0)", "equivalent_wavevectors": 6, "frequency_cm-1": 12, "speed_km_per_s": 2.1, "lifetime_ps": 110, "percent_of_heat": 2.0}], "heat_capacity_weighted_anharmonic_linewidth_percent_of_frequency": 4.7, "cubic_forces_at_classical_thermal_displacements_percent_of_harmonic": 21, "four_phonon_percent_of_heat_carrying_phonons_scattering": 8, "tunnelling_percent_of_conductivity": 4}, "ground_state": {"method": "r²SCAN", "program": "dft", "energy_above_hull_meV_per_atom": 13, "magnetic_order": "none"}, "notes_on_the_results": {"notes": ["The conductivity would be 10% higher without four-phonon scattering, and 6% lower in the relaxation-time approximation.", "Our own correction for the longest sound waves, which phono3py's mesh samples poorly, gives 8% of the conductivity.", "The grains' walls are taken to scatter every phonon. The conductivity in grains includes 0.19 W/(m K) of tunnelling, which was calculated again with the walls' scattering added to the modes' widths.", "Tunnelling isn't calculated again for the mean values without four-phonon scattering and with one isotope of each element, but is held at 0.19 W/(m K).", "By the fitted force constants, the lowest optical mode at Γ is 113 cm⁻¹, with 81% of its kinetic energy on Ca and 16% on Fr; and the lowest mode of the waves that double the cell, at M, is 46 cm⁻¹, with 100% of its kinetic energy on Fr. A mode can be low because its atoms are heavy, so these shares needn't show which atom is held most loosely.", "At 300 K its phonons are strongly damped. Heat then also shifts their frequencies, which is left out, and can change the value by a third or more.", "A separate calculation of its harmonic spectrum, by frozen waves, found no imaginary mode at its own wavevectors."], "on_the_method": {"known_error": "In our test of r²SCAN near 300 K on 7 crystals with such strongly damped phonons, it was typically a factor of 1.4 from the measured value, and mostly too low. None of those was a metal or a magnet, or held hydrogen."}}, "run_times": {"this_property": ["Drawing of randomly displaced supercells: 1 s on 4 vCPUs (AMD EPYC).", "r²SCAN single point, 60 runs: from 13 s (20 atoms, 12 k-points) to 54 s (30 atoms, 12 k-points) on 4 vCPUs (Intel Xeon), summing to 29 min.", "r²SCAN single point, 18 runs (30 atoms): from 6 s to 26 s (both of those: 16 k-points) on 16 vCPUs, summing to 4.5 min.", "r²SCAN DFPT permittivity and Born charges with their ground state (5 atoms, 5×5×5 k-mesh, 6×6×6 k-mesh for the field's response in a reduced basis, 10×10×10 k-mesh for the sum of the electric susceptibility): 46 s on 4 vCPUs (Intel Xeon).", "phono3py and FourPhonon, phonon Boltzmann transport with three-phonon scattering and randomly sampled four-phonon processes, after a fit of force constants to given forces (5 atoms, 2,197 three-phonon q-points): 61 s on 16 vCPUs (AMD EPYC).", "Together these used 3.5 vCPU-hours."]}}